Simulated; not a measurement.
{"formula": "In7Bi", "space_group": "Fm-3m", "property": "Bader charges", "method": {"name": "r²SCAN, with Bader's analysis of the density", "program": "our DFT code", "known_error": "In our tests on over 100 crystals, our DFT code's and VASP's mean charges of an element differed by 0.01 e in the median, and by about 0.3 e at most, in perchlorates, where our DFT code's match a calculation with all the electrons."}, "notes": ["A Bader charge is not an oxidation state: in a salt it's usually smaller, and in an alloy it also counts how the atoms share the space.", "Our own script averages the atoms' charges, and gives any maximum of the density on a bond between two like atoms of a non-metal or metalloid to those atoms.", "Electrons between the atoms, as in an electride, count as an atom's unless the density has a maximum there.", "The values leave out spin–orbit coupling."], "structure": {"cell": {"a": 9.569}, "sites": [["In", "4a", 0, 0, 0], ["In", "24d", 0, 0.25, 0.25], ["Bi", "4b", 0.5, 0.5, 0.5]], "relaxed_in": "r²SCAN", "starting_structure": "a calculated one, made by putting other elements into a structure from the Materials Project or the Crystallography Open Database and relaxing it with the learned potential PET-OMat"}, "values": {"mean_charges_e": {"In": 0.04, "Bi": -0.28}, "mean_basin_volumes_Å3": {"In": 26.7, "Bi": 31.8}}, "ground_state": {"method": "r²SCAN", "program": "our DFT code", "energy_above_hull_meV_per_atom": 67, "magnetic_order": "none"}, "run_times": {"this_property": ["Our DFT code, r²SCAN single point with Bader charges (8 atoms, 432 k-points): 10 s on 4 vCPUs (AMD EPYC)."]}}